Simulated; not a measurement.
{"formula": "Y6SnSb2", "space_group": "P-62m", "property": "magnetic ground state among collinear orders", "method": {"name": "r²SCAN+rVV10", "program": "our DFT code", "known_error": "On metals with no moment on V to Ni or in an f shell in our tests, it told rightly whether a magnet has a net moment or is an antiferromagnet in 4 of 7, gave moments to 7 of 18 that have no magnetic order, and made weak magnets' moments several times too large. Its competing phases and elements may have used any of our builds. Put on one zero, their energies agreed within 0.13 meV per atom in nine of ten, but about one magnetic run in fifty ended in another state."}, "notes": ["The moments are spins alone, and a site's is that within a sphere whose radius is about 0.4 of its atom's shortest bond.", "A label such as Y1 counts that element's sites, in the structure's order.", "The values with spin–orbit coupling rest on a further run, with no atom moved and the spins started along c. All the others leave it out.", "r²SCAN+rVV10 can give a metal moments that are too large, or that the real one lacks, and can choose the wrong order."], "caution": "Some of these results are doubtful; see the notes after them.", "structure": {"cell": {"a": 8.236, "c": 4.36}, "sites": [["Y", "3f", 0.4065, 0, 0], ["Y", "3g", 0.7439, 0, 0.5], ["Sn", "1a", 0, 0, 0], ["Sb", "2d", "1/3", "2/3", 0.5]], "relaxed_in": "r²SCAN+rVV10", "starting_structure": "a calculated one from the Alexandria database"}, "values": {"magnetic_order": "ferromagnetic", "kind_of_order_is_decided_in_this_method": false, "net_moment_μB_per_formula_unit": 4.31, "magnetisation_T": 0.2, "site_moments_μB": {"Y1": [0.37, 0.3], "Y2": [0.32, 0.25], "Sn": -0.06}, "spin_polarisation_at_fermi_level_percent": -34, "with_spin_orbit": {"sizes_of_spin_moments_μB": {"Y": 0.3}, "net_spin_moment_μB_per_formula_unit": 4.01}, "without_it_on_the_same_k_points": {"sizes_of_spin_moments_μB": {"Y": 0.3}, "net_spin_moment_μB_per_formula_unit": 4.02}, "list_of_orders": [{"order": "parallel spins", "energy_meV_per_magnetic_atom": 0}, {"order": "spins opposed in 2/3 of the Y1–Y2 pairs at 3.53 Å and none of the Y2–Y2 pairs at 4.36 Å", "energy_meV_per_magnetic_atom": 1.3}, {"order": "spins opposed in all of the Y1–Y2 pairs at 3.53 Å and none of the Y2–Y2 pairs at 4.36 Å (0.3 μB on only 2/3 of the Y)", "energy_meV_per_magnetic_atom": 9.0}]}, "ground_state": {"method": "r²SCAN+rVV10", "program": "our DFT code", "energy_above_hull_meV_per_atom": 33}, "repeats": [{"of": "relaxation and ground state", "report": ["VASP relaxed Y₆SnSb₂ again in r²SCAN+rVV10, from our DFT code's structure but with its own starting spins, with VASP's own PAW files and energies of the elements. Our DFT code's values are in brackets.", "It has space group P-62m, with a = 8.242 Å (8.236 Å), c = 4.360 Å (4.360 Å), and no atom shifted by more than 0.004 Å within the cell.", "Formation energy: −0.891 eV per atom (−0.895).", "Volume: 28.50 Å³ per atom (28.46).", "Gap: 0.00 eV (0.00).", "Net moment: 4.02 μB per formula unit (4.31).", "Largest site moment: 0.32 μB (0.37).", "Magnetism: undecided, since the lowest states are too close to rank with confidence. One has opposed spins and no net moment, and the results here are for another, which is ferromagnetic, with a net moment of 4.02 μB per formula unit (μ₀M = 0.183 T). The moments within atomic spheres, whose radii are about 0.4 of each atom's shortest bond and so grow with it, are Y1 0.32, Y2 0.28, Sn −0.06 μB.", "No state is clearly lower than this one, of those found from 13 collinear starts. On the structure relaxed from parallel spins, rougher runs with fewer k-points give the states these energies in meV per Y, by the share of pairs that are opposed: parallel, 0; 2/3 of Y1–Y2 at 3.54 Å, 2/3 of Y1–Y1 at 4.33 Å and none of Y2–Y2 at 4.36 Å, +1.6; all of Y1–Y2 at 3.54 Å, 2/3 of Y1–Y1 at 4.33 Å and none of Y2–Y2 at 4.36 Å (0.2 μB on only 2/3 of the Y), +8.2. With each relaxed and with the full k-points, the best other state lies 0.2 meV per Y lower. That is within these runs' error, and here parallel spins are shown. The list leaves out further states, from +16.8 up."], "run_times": {"this_calculation": ["VASP, r²SCAN+rVV10 single point, 4 runs (9 atoms, light settings): from 4.9 min (128 k-points) to 16 min (128 k-points, spin-polarised) on 4 vCPUs (AMD EPYC), summing to 42 min.", "VASP, r²SCAN+rVV10 single point, 14 runs (spin-polarised): from 4.9 min (9 atoms, 128 k-points, light settings) to 71 min (18 atoms, 162 k-points) on 16 vCPUs, summing to 3.6 h.", "The learned potential PET-OMat, finite-difference Hessian to precondition DFT's relaxation, 3 runs: from 8 s (9 atoms) to 10 s (18 atoms) on 4 vCPUs (AMD EPYC), summing to 27 s.", "VASP, r²SCAN+rVV10 relaxation, 2 runs (9 atoms, 112 k-points, spin-polarised): 12 min (3 steps) and 30 min (4 steps) on 16 vCPUs (AMD EPYC).", "VASP, r²SCAN+rVV10 relaxation (18 atoms, 48 k-points, spin-polarised, 4 steps): 43 min on 32 vCPUs (AMD EPYC).", "VASP, r²SCAN+rVV10 single point with band energies (9 atoms, 324 k-points, bands at 76 k-points, spin-polarised): 18 min on 16 vCPUs (Intel Xeon).", "Together these used 99 vCPU-hours."]}}], "notes_on_the_results": {"notes": ["By their coarse meshes of k-points, the list's energies can be several meV off.", "The polarisation is averaged over about 0.1 eV, and is negative since it favours the minority spin.", "The magnetic order is undecided, since the lowest states are too close to rank with confidence. One of them has opposed spins and no net moment, and the values are for another.", "This is the lowest state found from 13 collinear starts. The list's distances and energies, per Y, are from rougher runs with fewer k-points, on the structure relaxed from parallel spins. With the two compared states relaxed and with the full k-points, the best other state lies 0.3 meV per Y higher. The list leaves out further states, from +9.0 up.", "In its magnetic order, a distortion strains the crystal by up to 0.3% and shifts atoms by up to 0.03 Å, which is averaged out in the structure that is given."]}}